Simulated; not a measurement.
{"step": "TiCpCl3* → Ti(cyclo[CCHCHCHCH])Cl3* + H*", "covered_by": "CH3CH(CH2)CH3*, 4 in the cell, or 2.9 a nm²", "abbreviations": {"CH3CH(CH2)CH3": "isobutyl, C4H9", "Cp": "cyclopentadienyl, C5H5"}, "face": "Al₃Ti(110)", "about": "Part of a network of reactions for the thermal atomic layer deposition of Al3Ti on itself. The slab was cut from the crystal at rev-vdW-DF2's lattice (a = 3.833, c = 8.610 Å), and is 8.1 Å thick, with its lowest 57% of atoms held and Al outermost. In rev-vdW-DF2 it had the lowest surface energy of 23 endings of 9 low-index faces that aren't polar, each in its smallest cell, at chemical potentials midway between those of the film's equilibria with its two neighbouring solids. In rev-vdW-DF2's tests of this slab with Cl, CO and an adatom, a finer k-mesh than the energies' moved an energy of adsorption by up to 0.03 eV (1.9%), a wider cell (where the site was the same) by 0.007 eV (0.5%), and more held layers by 0.07 eV (4.5%), where the percentages are of those energies' mean size.", "method": "Plane-wave PAW DFT in our DFT code. rev-vdW-DF2 made the structures and vibrations, from starts that learned potentials proposed, and r²SCAN+rVV10, optB88-vdW and RPBE are single points on those structures. optB88-vdW is close kin to rev-vdW-DF2, so their agreement shows little. RPBE has no dispersion, so it binds large fragments too weakly, to the slab and to each other. A star marks what is adsorbed. Energies are electronic, with no zero-point energy unless they say so. PET-MAD ran with D3 dispersion. The slab is Al66Ti18, with its lowest 48 atoms held, in a cell of 1.40 nm² by 27.5 Å, with a dipole correction. Its k-mesh is 2×2 shifted for structures and 3×3 shifted for energies, which are extrapolated from a Gaussian smearing of 0.2 eV. Each energy had a search for lower electronic states. rev-vdW-DF2's also tested for a magnet, and the other methods have spin only where it found one. In a bond or a structure the slab's atoms are marked (s) and the layer's (l), and z is from the slab's highest atom under the layer alone. Atoms count as bonded within 1.22 times the sum of their covalent radii plus 0.1 Å, and hollows of different stacking aren't told apart. Wavenumbers are with the slab held still, so by the reduced mass the stretch of a bond to one of its atoms is too low, by up to about half where that atom is much the lighter. The layer is held still too, so the stretch of a heavy atom's bond to one of its light atoms can be several times too low. The layer's copies are spectators, and whatever the equation names is added to them. Every structure has that same count, which stay whole on the slab but are arranged anew, and its energy is taken against the layer alone, as its own search arranged it, which needn't be the lowest way. What is added can squeeze the spectators into the rest of a small cell, which can cost more than on a wide face at this coverage. Only a metal atom that is added, bare or in a complex, may bond to spectators, and not if one of its ligands is their like. Any other bond to one counts as another species, and so as another step. Whether such a layer would form, or last at a process's temperature, isn't tested here. Each reactant and product is at its lowest found, in a cell of its own with the whole layer. But TiCpCl3* was sought by landing the free molecule, so a lower form may lie behind a barrier. A path may pass through such a form, and the values still count from the given one.", "the_layer_alone_in_rev-vdW-DF2": {"copies_by_their_bonds": {"C to 1 Al": 4}}, "search": "The learned potential PET-MAD began 18 scans and 40 guesses with the bonds half made, tried tops in 64 further arrangements of the spectators, and refined the lowest. DFT tried 3 of its lowest paths, and a lower one may exist. Moves between sites, of the spectators too, are taken to be faster than the step.", "known_errors": ["Against 15 barriers of small molecules on Ru, Rh, Ir and NiAl, derived from measurements (three are those of functionals that match molecular beams, one of them RPBE), the mean absolute error was 0.41 eV (46% of the mean size) in rev-vdW-DF2, 0.50 (55%) in r²SCAN+rVV10, 0.35 (39%) in optB88-vdW and 0.16 (18%) in RPBE. On average rev-vdW-DF2 put the 7 from the gas 0.56 eV (77%) too low, the 5 splittings on the surface 0.29 eV (31%) too low and the 3 recombinations 0.28 eV (22%) too high. In rev-vdW-DF2, 29 differences between them of over 0.2 eV (0.87 on average) were 58% off, and 86% had the right sign. So rev-vdW-DF2 missed our pass mark (0.2 eV and 25%, with differences under 50% off and 85% right in sign). RPBE met it. Trends between faces are barely tested. No measured case had a halogen, a precursor or a large ligand, or was on Mo or a silicide.", "In all 26 whole reactions that were checked against tabulated enthalpies (of metal halides, carbonyls and RuO₄), all four methods put the way from the gaseous precursor to the film too far uphill, by a mean 1.6 to 1.9 eV a molecule (47% to 57% of the mean size). Their spread doesn't show this error, and how it's shared among the steps is unknown.", "That check is of clean faces. Among spectators only two values were checked, water's binding among O on Ru and CO's barrier to burning among O on Rh (with 0.44 of a layer, against the measured 0.5), and the mean absolute error was 0.18 eV (20% of the mean size) in rev-vdW-DF2, 0.33 (37%) in r²SCAN+rVV10, 0.18 (21%) in optB88-vdW and 0.27 (30%) in RPBE. These are too few for a pass.", "A lower arrangement may exist. A fragment that is no step's reactant has seldom had such a start.", "Of 161 random states and tops on covered faces, a search twice as long from another seed found one lower by over 0.1 eV for 29 (18%), by 1.12 eV at most, and only a higher one for 25. It found one for 1 of the 2 that had none.", "In 14 random cases with no spin in the narrower cells, VASP's r²SCAN+rVV10 gave the saddles' heights over their two ends within 0.008 eV of this program's on average (1.0% of their mean size), and 0.04 eV at worst."], "outcome": "The top is a saddle that was converged on DFT's forces, with a negative curvature along its mode. DFT relaxations from its two sides gave the structures before and after it. Those could stop at 0.05 eV/Å, so either may be a shelf and no true minimum.", "top_above_the_reactants_eV": {"covered": {"rev-vdW-DF2": 1.12, "r²SCAN+rVV10": 1.04, "optB88-vdW": 1.27, "RPBE": 2.2, "range": "1.16 eV, 82% of their mean size (0.23 eV without RPBE)"}, "clean": {"rev-vdW-DF2": 1.0, "r²SCAN+rVV10": 1.03, "optB88-vdW": 1.14, "RPBE": 1.69}}, "top_above_the_free_molecule_eV": {"covered": {"rev-vdW-DF2": 0.24, "r²SCAN+rVV10": 0.06, "optB88-vdW": 0.12, "RPBE": 2.96, "range": "2.90 eV, 343% of their mean size (0.18 eV without RPBE)", "signs": "agree"}, "clean": {"rev-vdW-DF2": 0.08, "r²SCAN+rVV10": -0.09, "optB88-vdW": 0.07, "RPBE": 1.58}}, "rise_of_the_top_from_the_clean_face_eV": {"rev-vdW-DF2": 0.17, "r²SCAN+rVV10": 0.15, "optB88-vdW": 0.05, "RPBE": 1.38, "range": "1.33 eV, 304% of their mean size (0.12 eV without RPBE)", "signs": "agree"}, "rates": {"about": "By transition-state theory, at kT/h over the highest in free energy of the top and the two sides, with no tunnelling, diffusion or count of equivalent paths. Where two fragments meet, a constant is per site, and is to be multiplied by both coverages. The adsorbate's atoms vibrate harmonically on a rigid slab, with imaginary modes and those under 50 cm⁻¹ raised to that, which understates the entropy of what is loosely bound. They leave out the layer's own vibrations and the entropy of its arrangements. The products apart have no energy here, so no rise to them is counted.", "°C": [200, 300, 400], "forward": {"rev-vdW-DF2_zero_point_change_to_the_top_eV": -0.2, "rev-vdW-DF2_prefactor_over_the_top_at_300_°C_per_s": "5.2e+11", "log10_rate_constant_per_s": {"rev-vdW-DF2": [1.9, 3.7, 4.9], "r²SCAN+rVV10": [2.8, 4.4, 5.5], "optB88-vdW": [0.3, 2.3, 3.8], "RPBE": [-9.6, -5.8, -3.2], "range": [12.4, 10.2, 8.7], "range_without_RPBE": [2.5, 2.1, 1.7]}}, "from_the_gas": {"about": "Of an ideal gas that is trapped at every collision, and then either leaves or takes this step, on 15 sites a nm². It assumes a free way to where the path begins, which may be a ready hole in the layer, so the real chance may be orders of magnitude lower.", "collisions_per_site_and_s_at_10_Pa": [5500.0, 5000.0, 4600.0], "log10_chance_per_collision_if_the_way_in_is_free": {"rev-vdW-DF2": [-6.3, -6.0, -5.8], "r²SCAN+rVV10": [-4.3, -4.4, -4.4], "optB88-vdW": [-5.0, -4.9, -4.8], "RPBE": [-35.3, -29.9, -26.1], "range": [31.0, 25.5, 21.7], "range_without_RPBE": [2.0, 1.6, 1.4]}}}, "in_rev-vdW-DF2": {"apart": {"TiCpCl3*": "Cl to 1 Al (×3)"}, "along_the_path": {"before": {"eV_against_the_top_on_the_structures_mesh": -0.89, "parting_C10–H11_Å": 1.09, "bonded": "Cl to 1 Al (×2)"}, "top": {"eV_against_the_top_on_the_structures_mesh": 0.0, "parting_C10–H11_Å": 1.53, "bonded": "C to 1 Al (×2); C to 2 Al and 1 Ti; H to 1 Ti; Cl to 1 Al (×2)"}, "after": {"eV_against_the_top_on_the_structures_mesh": -0.38, "parting_C10–H11_Å": 2.41, "bonded": "C to 1 Al (×2); C to 2 Al and 1 Ti; H to 2 Al and 1 Ti; Cl to 1 Al (×2)"}}, "at_the_top": {"bonds_to_the_slab_Å": {"C2–Al(s)": [2.43], "C8–Al(s)": [2.46], "C10–Al(s)": [2.3, 2.47], "C10–Ti(s)": [2.42], "H11–Ti(s)": [1.85], "Cl12–Al(s)": [2.41], "Cl14–Al(s)": [2.4]}, "own_bonds_Å": {"Ti1–C2": 2.27, "Ti1–C4": 2.32, "C2–C4": 1.44, "Ti1–C6": 2.36, "C4–C6": 1.4, "Ti1–C8": 2.35, "C6–C8": 1.42, "Ti1–C10": 2.42, "C2–C10": 1.49, "C8–C10": 1.48, "Ti1–Cl12": 2.4, "Ti1–Cl13": 2.23, "Ti1–Cl14": 2.37}, "bader_charge_e": -2.07, "bader_charges_e": {"Ti1": 1.68, "C2": -0.37, "C4": -0.12, "C6": -0.11, "C8": -0.3, "C10": -0.7, "Cl12": -0.74, "Cl13": -0.57, "Cl14": -0.73}, "work_function_eV": {"the_layer_alone": 4.42, "with_it": 4.39}, "moment_of_the_cell_μB": 0.87, "wavenumbers_cm-1": "980i 40 51 79 86 96 98 122 161 164 175 180 212 256 282 327 352 371 424 551 562 574 737 773 796 806 818 882 921 1009 1046 1077 1078 1230 1300 1363 1413 1485 3077 3109 3132 3145", "to_the_nearest_spectators_Å": ["H5–H(l) 2.21", "H7–H(l) 2.33", "Cl14–H(l) 2.66"], "structure_Å": "Ti1 0.00 0.00 2.94; C2 -0.88 1.75 1.79; H3 -1.94 1.59 1.61; C4 -0.34 2.30 3.00; H5 -0.91 2.71 3.82; C6 1.05 2.11 2.98; H7 1.74 2.34 3.79; C8 1.40 1.47 1.76; H9 2.39 1.08 1.52; C10 0.21 1.29 0.90; H11 0.06 -0.13 0.33; Cl12 -1.74 -1.42 2.10; Cl13 -0.13 -0.32 5.14; Cl14 1.51 -1.66 2.17; Al(s) -1.28 2.77 -0.38; Al(s) 1.52 2.70 -0.37; Ti(s) 0.13 0.52 -1.40; Al(s) -1.27 -1.67 -0.25; Al(s) 1.55 -1.73 -0.24; H(l) -2.87 1.72 4.02; H(l) 2.15 4.60 3.38; H(l) 4.05 -0.91 2.41"}}, "notes": ["In RPBE the reactant lies above the free molecule at this structure, so barriers and rates from that state mean little there."], "doubts": ["The barrier to getting through the layer from the gas has no estimate here, and may be what limits this step.", "Some of these results are doubtful; see the notes after them."], "notes_on_the_results": {"doubts": ["TiCpCl3* had the program's warning on its electronic state: unconfirmed state.", "TiCpCl3* on the clean face has a moment in r²SCAN+rVV10 that differs from rev-vdW-DF2's by over 2 μB, so that energy may include the slab's own magnetism.", "The clean face's top has a moment in r²SCAN+rVV10 that differs from rev-vdW-DF2's by over 2 μB, so that energy may include the slab's own magnetism."]}, "run_times": ["a search for a fragment's layers with the learned potential PET-MAD (214 atoms): 10,254 s on 16 vCPUs (AMD EPYC).", "anneals by molecular dynamics, and relaxations with a learned potential, and not DFT (136 atoms): 94 s on one shared H100.", "relaxations with a learned potential, and not DFT (136 atoms): 2 s on one shared H100.", "rev-vdW-DF2 relaxation of a slab in our DFT code, 5 runs (136 atoms): 94 to 637 s each on 16 vCPUs (AMD EPYC, Intel Xeon).", "rev-vdW-DF2 single point on a slab in our DFT code, with a search for lower electronic states, 2 runs (136 atoms): 35 to 221 s each on 16 vCPUs (AMD EPYC, Intel Xeon).", "a search for a fragment's poses with the learned potential PET-MAD (98 atoms): 446 s on 16 vCPUs (AMD EPYC).", "a search for a step's saddles with the learned potential PET-MAD, 2 runs (98 to 150 atoms): 1,756 to 3,080 s each on 16 vCPUs (AMD EPYC, Intel Xeon).", "a search for a fragment's poses among spectators with the learned potential PET-MAD (150 atoms): 777 s on 16 vCPUs (AMD EPYC).", "rev-vdW-DF2 search for a saddle and its ends in our DFT code, with the learned potential PET-MAD choosing the steps (150 atoms): 3,251 s on 16 vCPUs (Intel Xeon).", "r²SCAN+rVV10 single point on a slab in our DFT code, with a search for lower electronic states (136 atoms): 108 s on 16 vCPUs (AMD EPYC).", "optB88-vdW single point on a slab in our DFT code, with a search for lower electronic states (136 atoms): 45 s on 16 vCPUs (AMD EPYC).", "RPBE single point on a slab in our DFT code, with a search for lower electronic states (136 atoms): 49 s on 16 vCPUs (AMD EPYC).", "rev-vdW-DF2 single point on a slab in our DFT code, with a search for lower electronic states (150 atoms): 141 s on 32 vCPUs (AMD EPYC).", "r²SCAN+rVV10 single point on a slab in our DFT code, with a search for lower electronic states (150 atoms): 869 s on 32 vCPUs (AMD EPYC).", "optB88-vdW single point on a slab in our DFT code, with a search for lower electronic states (150 atoms): 176 s on 32 vCPUs (AMD EPYC).", "RPBE single point on a slab in our DFT code, with a search for lower electronic states (150 atoms): 116 s on 32 vCPUs (AMD EPYC).", "rev-vdW-DF2 force constants of an adsorbate by finite differences in our DFT code, 3 runs (150 atoms): 1,116 to 1,736 s each on 16 vCPUs (Intel Xeon)."]}